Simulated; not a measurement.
{"fragment": "C2H5", "formula": "C2H5", "covered_by": "acac*, 4 in the cell, or 2.5 a nm²", "abbreviations": {"acac": "acetylacetonate, C5H7O2"}, "face": "Ru(0001)", "about": "Part of a network of reactions for the thermal atomic layer deposition of Ru on itself. The slab was cut from the crystal at rev-vdW-DF2's lattice (a = 2.711, c = 4.276 Å), and is 6.4 Å thick, with its lowest 50% of atoms held. In rev-vdW-DF2's tests of this slab with Cl, CO and an adatom, a finer k-mesh than the energies' moved an energy of adsorption by up to 0.01 eV (0.5%), a wider cell (where the site was the same) by 0.01 eV (0.6%), and more held layers by 0.07 eV (3.3%), where the percentages are of those energies' mean size.", "method": "Plane-wave PAW DFT in our DFT code. rev-vdW-DF2 made the structures and vibrations, from starts that learned potentials proposed, and r²SCAN+rVV10, optB88-vdW and RPBE are single points on those structures. optB88-vdW is close kin to rev-vdW-DF2, so their agreement shows little. RPBE has no dispersion, so it binds large fragments too weakly, to the slab and to each other. A star marks what is adsorbed. Energies are electronic, with no zero-point energy unless they say so. PET-MAD ran with D3 dispersion. The slab is Ru100, with its lowest 50 atoms held, in a cell of 1.59 nm² by 25 Å, with a dipole correction. Its k-mesh is 2×2 shifted for structures and 3×3 shifted for energies, which are extrapolated from a Gaussian smearing of 0.2 eV. Each energy had a search for lower electronic states. rev-vdW-DF2's also tested for a magnet, and the other methods have spin only where it found one. In a bond or a structure the slab's atoms are marked (s) and the layer's (l), and z is from the slab's highest atom under the layer alone. Atoms count as bonded within 1.22 times the sum of their covalent radii plus 0.1 Å, and hollows of different stacking aren't told apart. Wavenumbers are with the slab held still, so by the reduced mass the stretch of a bond to one of its atoms is too low, by up to about half where that atom is much the lighter. The layer is held still too, so the stretch of a heavy atom's bond to one of its light atoms can be several times too low. The layer's copies are spectators, and whatever the equation names is added to them. Every structure has that same count, which stay whole on the slab but are arranged anew, and its energy is taken against the layer alone, as its own search arranged it, which needn't be the lowest way. What is added can squeeze the spectators into the rest of a small cell, which can cost more than on a wide face at this coverage. Only a metal atom that is added, bare or in a complex, may bond to spectators, and not if one of its ligands is their like. Any other bond to one counts as another species, and so as another step. Whether such a layer would form, or last at a process's temperature, isn't tested here.", "the_layer_alone_in_rev-vdW-DF2": {"copies_by_their_bonds": {"C to 1 Ru (×2); O to 1 Ru (×2)": 2, "C to 1 Ru (×3); O to 1 Ru; O to 2 Ru": 1, "C to 1 Ru; H to 1 Ru (×2); O to 1 Ru (×2)": 1}}, "known_errors": ["Against 9 binding energies of H, O and small molecules on Ru, Rh and Ir, derived from measurements, the mean absolute error was 0.33 eV (29% of the mean size) in rev-vdW-DF2, 0.49 (43%) in r²SCAN+rVV10, 0.33 (29%) in optB88-vdW and 0.29 (25%) in RPBE. In rev-vdW-DF2, all of them were too strong. RPBE's error is mostly that of NH₃ and two alkanes, which it binds too weakly or not at all. In rev-vdW-DF2, 7 differences between them of over 0.2 eV (0.61 on average) were 25% off, and 100% had the right sign. So rev-vdW-DF2 missed our pass mark (0.2 eV and 25%, with differences under 50% off and 85% right in sign). Trends between faces are barely tested. No measured case had a halogen, a precursor or a large ligand, or was on Mo or a compound.", "That check is of clean faces. Among spectators only two values were checked, water's binding among O on Ru and CO's barrier to burning among O on Rh (with 0.44 of a layer, against the measured 0.5), and the mean absolute error was 0.18 eV (20% of the mean size) in rev-vdW-DF2, 0.33 (37%) in r²SCAN+rVV10, 0.18 (21%) in optB88-vdW and 0.27 (30%) in RPBE. These are too few for a pass.", "A lower arrangement may exist. A fragment that is no step's reactant has seldom had such a start.", "Of 161 random states and tops on covered faces, a search twice as long from another seed found one lower by over 0.1 eV for 29 (18%), by 1.12 eV at most, and only a higher one for 25. It found one for 1 of the 2 that had none.", "In 14 random cases with no spin in the narrower cells, VASP's r²SCAN+rVV10 gave the saddles' heights over their two ends within 0.008 eV of this program's on average (1.0% of their mean size), and 0.04 eV at worst."], "search": "The learned potential PET-MAD relaxed 73 starts, and then 32 changes to the lowest. Some were set aside, as a spectator broke up (14 starts); it bonded to a spectator (9 starts); it broke up (2 starts). Another learned potential relaxed the lowest again. DFT relaxed 4 of the proposed structures.", "reaction": "2 CH4(g) → C2H5* + 1.5 H2(g)", "its_energy_eV": {"covered": {"rev-vdW-DF2": 1.13, "r²SCAN+rVV10": 1.32, "optB88-vdW": 1.04, "RPBE": 1.91, "range": "0.87 eV, 64% of their mean size (0.28 eV without RPBE)", "signs": "agree"}, "clean": {"rev-vdW-DF2": 0.74, "r²SCAN+rVV10": 0.72, "optB88-vdW": 0.82, "RPBE": 1.64}}, "rise_from_the_clean_face_eV": {"rev-vdW-DF2": 0.39, "r²SCAN+rVV10": 0.6, "optB88-vdW": 0.21, "RPBE": 0.28, "range": "0.39 eV, 105% of their mean size (0.39 eV without RPBE)", "signs": "agree"}, "in_rev-vdW-DF2": {"bonded": "C to 3 Ru; H to 1 Ru", "bonded_on_the_clean_face": "C to 3 Ru; H to 1 Ru (×2)", "bonds_to_the_slab_Å": {"C1–Ru(s)": [2.18, 2.35, 2.51], "H3–Ru(s)": [1.9]}, "own_bonds_Å": {"C1–H2": 1.14, "C1–H3": 1.17, "C1–C4": 1.54, "C4–H5": 1.1, "C4–H6": 1.09, "C4–H7": 1.11}, "bader_charge_e": -0.29, "bader_charges_e": {"C1": -0.28, "H2": -0.03, "H3": -0.04, "C4": 0.04, "H5": 0.02, "H6": 0.02, "H7": -0.02}, "work_function_eV": {"the_layer_alone": 3.63, "with_it": 3.59}, "wavenumbers_cm-1": "101 137 179 207 301 353 597 948 955 978 1169 1287 1343 1399 1423 1427 2245 2498 2896 3001 3065", "to_the_nearest_spectators_Å": ["H2–H(l) 2.15", "H5–H(l) 2.21", "H6–C(l) 2.43"], "structure_Å": "C1 0.00 0.00 1.63; H2 1.00 0.53 1.80; H3 0.32 -1.12 1.70; C4 -0.79 0.18 2.94; H5 -1.74 -0.37 2.89; H6 -1.04 1.23 3.10; H7 -0.22 -0.18 3.81; Ru(s) 0.20 -1.53 -0.15; Ru(s) -1.09 0.73 -0.11; Ru(s) 1.57 0.81 -0.15; H(l) 2.45 -0.21 3.20; H(l) -2.44 -2.20 1.87; C(l) -1.18 3.64 2.88"}, "notes": ["Some of the clean face's values are from a cell of another width."], "run_times": ["a search for a fragment's layers with the learned potential PET-MAD (226 atoms): 8,138 s on 16 vCPUs (AMD EPYC).", "anneals by molecular dynamics, and relaxations with a learned potential, and not DFT (156 atoms): 108 s on one shared H100.", "relaxations with a learned potential, and not DFT, 2 runs (156 to 163 atoms): 3 to 4 s each on one shared H100.", "rev-vdW-DF2 relaxation of a slab in our DFT code, 8 runs (156 to 163 atoms): 301 to 1,219 s each on 16 vCPUs (AMD EPYC).", "a run of our DFT code that needed more memory (156 atoms): 382 s on 16 vCPUs (AMD EPYC).", "rev-vdW-DF2 single point on a slab in our DFT code, with a search for lower electronic states (156 atoms): 546 s on 32 vCPUs (AMD EPYC).", "a search for a fragment's poses with the learned potential PET-MAD (107 atoms): 191 s on 16 vCPUs (AMD EPYC).", "a search for a fragment's poses among spectators with the learned potential PET-MAD (163 atoms): 1,095 s on 16 vCPUs (AMD EPYC).", "rev-vdW-DF2 single point on a slab in our DFT code, with a search for lower electronic states, 3 runs (156 to 163 atoms): 96 to 1,718 s each on 16 vCPUs (AMD EPYC, Intel Xeon).", "r²SCAN+rVV10 single point on a slab in our DFT code, with a search for lower electronic states, 2 runs (156 to 163 atoms): 575 to 576 s each on 16 vCPUs (AMD EPYC).", "optB88-vdW single point on a slab in our DFT code, with a search for lower electronic states, 2 runs (156 to 163 atoms): 174 to 176 s each on 16 vCPUs (AMD EPYC, Intel Xeon).", "RPBE single point on a slab in our DFT code, with a search for lower electronic states, 2 runs (156 to 163 atoms): 140 to 143 s each on 16 vCPUs (AMD EPYC).", "rev-vdW-DF2 force constants of an adsorbate by finite differences in our DFT code, 2 runs (163 atoms): 740 to 3,378 s each on 16 vCPUs (AMD EPYC, Intel Xeon)."]}